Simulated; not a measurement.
{"formula": "Ca4Ta2O9", "space_group": "P-3c1", "property": "infrared spectrum", "method": {"name": "r²SCAN, from the harmonic vibrations at Γ and the Born charges", "program": "dft", "known_error": "In our tests of r²SCAN on 200 measured infrared and Raman lines of 41 crystals, half of the frequencies were within 1.6% and nine in ten within 7%, soft ones worst, but no intensity was compared with a measurement."}, "notes": ["By symmetry, the optical modes are 7A1g + 15Eg, seen in Raman spectra alone; 7A2u + 14Eu, seen in infrared spectra alone; and 7A1u + 8A2g, seen in neither.", "Only a few kinds of bond are examined in naming a mode's motion, so it may also stretch others.", "The lines are at their harmonic, transverse frequencies. Stability away from Γ wasn't calculated. Intensities are areas, averaged over directions and for a mole of the formula as it's written. A relative one has the largest as 100, and is null where symmetry forbids the line. Brackets give the direction of the field that is absorbed. Only the main shares of the kinetic energy are given.", "The values leave out spin–orbit coupling.", "The remaining notes are on the crystal's structure and ground state.", "In a wide-gap oxide of Ti, V, Nb, Ta, Mo or W, the gap in r²SCAN is typically 0 to 15% below the measured edge of absorption, by our tests."], "caution": "The crystal's structure or ground state is in some doubt; see the notes after the results.", "structure": {"cell": {"a": 5.624, "c": 14.736}, "sites": [["Ca", "4d", "1/3", "2/3", 0.0245], ["Ca", "4d", "1/3", "2/3", 0.3051], ["Ta", "4c", 0, 0, 0.1464], ["O", "6f", 0.2617, 0, 0.25], ["O", "12g", 0.0403, 0.3233, 0.911]], "relaxed_in": "r²SCAN", "starting_structure": "a calculated one from the Materials Project"}, "values": {"infrared_active_lines": 21, "strongest_line_cm-1": 380, "its_intensity_km_per_mol": 2698, "total_intensity_km_per_mol": 12748, "highest_polar_longitudinal_frequency_cm-1": 764, "lines": [{"frequency_cm-1": 67, "symmetry": "Eg", "relative_intensity": null, "raman_active": true, "kinetic_energy": "Ta 60%, O 22%, Ca 19%", "motion": "shifts Ta₂O₉ groups"}, {"frequency_cm-1": 69, "symmetry": "Eu (⊥ c)", "relative_intensity": 0, "raman_active": false, "kinetic_energy": "Ta 60%, Ca 24%, O 16%", "motion": "turns Ta₂O₉ groups"}, {"frequency_cm-1": 91, "symmetry": "A2g", "relative_intensity": null, "raman_active": false, "kinetic_energy": "Ta 79%, O 19%", "motion": "shifts Ta₂O₉ groups"}, {"frequency_cm-1": 109, "symmetry": "Eg", "relative_intensity": null, "raman_active": true, "kinetic_energy": "Ta 84%", "motion": "turns Ta₂O₉ groups"}, {"frequency_cm-1": 140, "symmetry": "A2u (∥ c)", "relative_intensity": 5, "raman_active": false, "kinetic_energy": "Ca 62%, Ta 23%, O 15%"}, {"frequency_cm-1": 154, "symmetry": "A1g", "relative_intensity": null, "raman_active": true, "kinetic_energy": "Ca 92%"}, {"frequency_cm-1": 162, "symmetry": "A1u", "relative_intensity": null, "raman_active": false, "kinetic_energy": "Ca 61%, O 26%"}, {"frequency_cm-1": 171, "symmetry": "Eu (⊥ c)", "relative_intensity": 12, "raman_active": false, "kinetic_energy": "Ca 74%, O 17%"}, {"frequency_cm-1": 176, "symmetry": "A2g", "relative_intensity": null, "raman_active": false, "kinetic_energy": "Ca 92%"}, {"frequency_cm-1": 182, "symmetry": "A2g", "relative_intensity": null, "raman_active": false, "kinetic_energy": "Ca 75%, O 25%"}, {"frequency_cm-1": 190, "symmetry": "Eu (⊥ c)", "relative_intensity": 0, "raman_active": false, "kinetic_energy": "Ca 70%, Ta 23%"}, {"frequency_cm-1": 197, "symmetry": "A1u", "relative_intensity": null, "raman_active": false, "kinetic_energy": "Ta 64%, Ca 33%", "motion": "bends Ta₂O₉ groups"}, {"frequency_cm-1": 202, "symmetry": "A1g", "relative_intensity": null, "raman_active": true, "kinetic_energy": "Ta 79%", "motion": "bends Ta₂O₉ groups"}, {"frequency_cm-1": 215, "symmetry": "Eg", "relative_intensity": null, "raman_active": true, "kinetic_energy": "O 64%, Ca 32%"}, {"frequency_cm-1": 230, "symmetry": "Eu (⊥ c)", "relative_intensity": 0, "raman_active": false, "kinetic_energy": "O 69%, Ca 28%"}, {"frequency_cm-1": 240, "symmetry": "A1g", "relative_intensity": null, "raman_active": true, "kinetic_energy": "Ca 85%"}, {"frequency_cm-1": 242, "symmetry": "Eg", "relative_intensity": null, "raman_active": true, "kinetic_energy": "Ca 87%"}, {"frequency_cm-1": 246, "symmetry": "A2u (∥ c)", "relative_intensity": 45, "raman_active": false, "kinetic_energy": "Ca 64%, O 31%"}, {"frequency_cm-1": 248, "symmetry": "Eg", "relative_intensity": null, "raman_active": true, "kinetic_energy": "O 63%, Ca 32%", "motion": "bends Ta₂O₉ groups"}, {"frequency_cm-1": 260, "symmetry": "Eg", "relative_intensity": null, "raman_active": true, "kinetic_energy": "Ca 71%, O 27%"}, {"frequency_cm-1": 262, "symmetry": "Eu (⊥ c)", "relative_intensity": 39, "raman_active": false, "kinetic_energy": "Ca 51%, O 39%"}, {"frequency_cm-1": 273, "symmetry": "A2g", "relative_intensity": null, "raman_active": false, "kinetic_energy": "O 78%, Ca 16%", "motion": "turns Ta₂O₉ groups"}, {"frequency_cm-1": 279, "symmetry": "Eu (⊥ c)", "relative_intensity": 5, "raman_active": false, "kinetic_energy": "Ca 56%, O 37%"}, {"frequency_cm-1": 283, "symmetry": "Eg", "relative_intensity": null, "raman_active": true, "kinetic_energy": "Ca 55%, O 38%"}, {"frequency_cm-1": 284, "symmetry": "A1g", "relative_intensity": null, "raman_active": true, "kinetic_energy": "O 82%", "motion": "bends Ta₂O₉ groups"}, {"frequency_cm-1": 285, "symmetry": "A2u (∥ c)", "relative_intensity": 5, "raman_active": false, "kinetic_energy": "O 65%, Ca 25%"}, {"frequency_cm-1": 287, "symmetry": "A1u", "relative_intensity": null, "raman_active": false, "kinetic_energy": "Ca 81%"}, {"frequency_cm-1": 295, "symmetry": "Eg", "relative_intensity": null, "raman_active": true, "kinetic_energy": "Ca 74%, O 19%"}, {"frequency_cm-1": 300, "symmetry": "Eu (⊥ c)", "relative_intensity": 0, "raman_active": false, "kinetic_energy": "Ca 55%, O 33%"}, {"frequency_cm-1": 326, "symmetry": "A1u", "relative_intensity": null, "raman_active": false, "kinetic_energy": "O 88%", "motion": "bends Ta₂O₉ groups"}, {"frequency_cm-1": 329, "symmetry": "A2g", "relative_intensity": null, "raman_active": false, "kinetic_energy": "O 93%", "motion": "bends Ta₂O₉ groups"}, {"frequency_cm-1": 329, "symmetry": "A2u (∥ c)", "relative_intensity": 6, "raman_active": false, "kinetic_energy": "O 89%", "motion": "bends Ta₂O₉ groups"}, {"frequency_cm-1": 339, "symmetry": "Eg", "relative_intensity": null, "raman_active": true, "kinetic_energy": "O 91%", "motion": "bends Ta₂O₉ groups"}, {"frequency_cm-1": 356, "symmetry": "Eu (⊥ c)", "relative_intensity": 17, "raman_active": false, "kinetic_energy": "O 94%", "motion": "bends Ta₂O₉ groups"}, {"frequency_cm-1": 377, "symmetry": "Eg", "relative_intensity": null, "raman_active": true, "kinetic_energy": "O 84%", "motion": "bends Ta₂O₉ groups"}, {"frequency_cm-1": 379, "symmetry": "A2u (∥ c)", "relative_intensity": 39, "raman_active": false, "kinetic_energy": "O 89%"}, {"frequency_cm-1": 380, "symmetry": "Eu (⊥ c)", "relative_intensity": 100, "raman_active": false, "kinetic_energy": "O 87%", "motion": "bends Ta₂O₉ groups"}, {"frequency_cm-1": 384, "symmetry": "Eg", "relative_intensity": null, "raman_active": true, "kinetic_energy": "O 95%", "motion": "bends Ta₂O₉ groups"}, {"frequency_cm-1": 394, "symmetry": "Eu (⊥ c)", "relative_intensity": 0, "raman_active": false, "kinetic_energy": "O 97%", "motion": "bends Ta₂O₉ groups"}, {"frequency_cm-1": 436, "symmetry": "A1g", "relative_intensity": null, "raman_active": true, "kinetic_energy": "O 90%", "motion": "bends Ta₂O₉ groups"}, {"frequency_cm-1": 444, "symmetry": "A1u", "relative_intensity": null, "raman_active": false, "kinetic_energy": "O 86%", "motion": "bends Ta₂O₉ groups"}, {"frequency_cm-1": 449, "symmetry": "A2g", "relative_intensity": null, "raman_active": false, "kinetic_energy": "O 96%", "motion": "bends Ta₂O₉ groups"}, {"frequency_cm-1": 452, "symmetry": "Eu (⊥ c)", "relative_intensity": 47, "raman_active": false, "kinetic_energy": "O 97%", "motion": "stretches Ta–O"}, {"frequency_cm-1": 454, "symmetry": "Eg", "relative_intensity": null, "raman_active": true, "kinetic_energy": "O 97%", "motion": "stretches Ta–O"}, {"frequency_cm-1": 532, "symmetry": "Eg", "relative_intensity": null, "raman_active": true, "kinetic_energy": "O 97%", "motion": "bends Ta₂O₉ groups"}, {"frequency_cm-1": 533, "symmetry": "Eu (⊥ c)", "relative_intensity": 0, "raman_active": false, "kinetic_energy": "O 97%", "motion": "bends Ta₂O₉ groups"}, {"frequency_cm-1": 545, "symmetry": "A2u (∥ c)", "relative_intensity": 36, "raman_active": false, "kinetic_energy": "O 90%", "motion": "stretches Ta–O"}, {"frequency_cm-1": 591, "symmetry": "Eu (⊥ c)", "relative_intensity": 28, "raman_active": false, "kinetic_energy": "O 93%", "motion": "stretches Ta–O antisymmetrically"}, {"frequency_cm-1": 594, "symmetry": "Eg", "relative_intensity": null, "raman_active": true, "kinetic_energy": "O 94%", "motion": "stretches Ta–O antisymmetrically"}, {"frequency_cm-1": 596, "symmetry": "Eu (⊥ c)", "relative_intensity": 78, "raman_active": false, "kinetic_energy": "O 93%", "motion": "stretches Ta–O antisymmetrically"}, {"frequency_cm-1": 599, "symmetry": "Eg", "relative_intensity": null, "raman_active": true, "kinetic_energy": "O 94%", "motion": "stretches Ta–O antisymmetrically"}, {"frequency_cm-1": 624, "symmetry": "A1g", "relative_intensity": null, "raman_active": true, "kinetic_energy": "O 97%", "motion": "stretches Ta–O symmetrically"}, {"frequency_cm-1": 627, "symmetry": "A1u", "relative_intensity": null, "raman_active": false, "kinetic_energy": "O 96%", "motion": "stretches Ta–O symmetrically"}, {"frequency_cm-1": 650, "symmetry": "A2g", "relative_intensity": null, "raman_active": false, "kinetic_energy": "O 87%", "motion": "stretches Ta–O"}, {"frequency_cm-1": 736, "symmetry": "A2u (∥ c)", "relative_intensity": 8, "raman_active": false, "kinetic_energy": "O 99%", "motion": "stretches Ta–O"}, {"frequency_cm-1": 766, "symmetry": "A2g", "relative_intensity": null, "raman_active": false, "kinetic_energy": "O 98%", "motion": "stretches Ta–O symmetrically"}, {"frequency_cm-1": 774, "symmetry": "A1u", "relative_intensity": null, "raman_active": false, "kinetic_energy": "O 97%", "motion": "stretches Ta–O symmetrically"}, {"frequency_cm-1": 776, "symmetry": "A1g", "relative_intensity": null, "raman_active": true, "kinetic_energy": "O 98%", "motion": "stretches Ta–O symmetrically"}]}, "ground_state": {"method": "r²SCAN", "program": "dft", "energy_above_hull_meV_per_atom": 16, "magnetic_order": "none"}, "notes_on_the_results": {"notes": ["The Born charges, as means over directions and each element's atoms, are 2.56 for Ca, 5.16 for Ta and −2.28 for O. A line's dipole needn't follow from the mean Born charges, since their principal values run from 1.75 to 2.80 for Ca and from −3.73 to −1.39 for O.", "The remaining notes are on the crystal's structure and ground state.", "The crystal lies 16 meV per atom above another structure of this formula, one from the Materials Project in space group P2_1/c."]}, "run_times": {"this_property": ["r²SCAN DFPT Γ-point phonons, permittivity and Born charges with their ground state (30 atoms, 36 k-points, further k-points of its own for the field's response): 6 s on one H100 GPU."]}}